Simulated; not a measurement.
{"formula": "Ni4Fe4PdS8", "space_group": "F-43m", "property": "magnetic ground state among collinear orders", "method": {"name": "r²SCAN", "program": "dft", "known_error": "On metals of V to Ni other than oxides and halides in our tests, it told rightly whether a magnet has a net moment or is an antiferromagnet in 82 of 96, made strong magnets' net moments 14% too large on average, and gave moments to 13 of 22 that have no magnetic order. Its competing phases and elements may have used any of our builds. Put on one zero, their energies agreed within 0.13 meV per atom in nine of ten, but about one magnetic run in fifty ended in another state."}, "notes": ["The moments are spins alone, and a site's is that within a sphere whose radius is about 0.4 of its atom's shortest bond.", "A label such as S3 counts that element's sites, in the structure's order.", "Plain r²SCAN's moments in the antiferromagnetic metals that we tested were about right where the measured ones are large, but 1 to 2 μB too high where those are about 2 μB or less. Plain r²SCAN also gives moments, small or large, to many metals that have no magnetic order."], "caution": "Some of these results are doubtful; see the notes after them.", "structure": {"cell": {"a": 10.3}, "sites": [["Ni", "16e", 0.3722, 0.3722, 0.3722], ["Fe", "16e", 0.6236, 0.6236, 0.6236], ["Pd", "4a", 0, 0, 0], ["S", "4c", 0.25, 0.25, 0.25], ["S", "4d", 0.75, 0.75, 0.75], ["S", "24f", 0.247, 0, 0]], "relaxed_in": "r²SCAN", "starting_structure": "a calculated one from the Alexandria database"}, "values": {"magnetic_order": "antiferromagnetic", "kind_of_order_is_decided_in_this_method": true, "net_moment_μB_per_formula_unit": 0.0, "site_moments_μB": {"Ni": [0.19, -0.19], "Fe": [2.94, -2.94], "S3": [0.08, -0.08, 0.0]}, "list_of_orders": [{"order": "the ground state's order (spins opposed in 2/3 of the Fe–Fe pairs at 3.54 Å, 2/3 at 3.80 Å and 2/3 at 6.35 Å)", "energy_meV_per_magnetic_atom": -377}, {"order": "spins opposed in 2/3 of the Fe–Fe pairs at 3.54 Å, 2/3 at 3.80 Å and 1/3 at 6.35 Å", "energy_meV_per_magnetic_atom": -375}, {"order": "spins opposed in half of the Fe–Fe pairs at 3.54 Å, half at 3.80 Å and half at 6.35 Å", "energy_meV_per_magnetic_atom": -274}, {"order": "spins opposed in 2/3 of the Fe–Fe pairs at 3.54 Å, none at 3.80 Å and 2/3 at 6.35 Å", "energy_meV_per_magnetic_atom": -259}, {"order": "parallel spins", "energy_meV_per_magnetic_atom": 0}]}, "ground_state": {"method": "r²SCAN", "program": "dft", "energy_above_hull_meV_per_atom": 7}, "notes_on_the_results": {"notes": ["By their coarse meshes of k-points, the list's energies can be several meV off.", "Spins are opposed in 2/3 of the Fe–Fe pairs at 3.60 Å and in 2/3 at 3.68 Å. The spins form alternating (100) layers, 2.6 Å apart.", "This is the lowest state found from 35 collinear starts. The list's distances and energies, per Fe, are from rougher runs with fewer k-points, on the structure relaxed from parallel spins. With the two compared states relaxed and with the full k-points, this state lies 418 meV per Fe below parallel spins. The list leaves out further states, from −150 up.", "In its magnetic order, a distortion strains the crystal by up to 0.9% and shifts atoms by up to 0.07 Å, which is averaged out in the structure that is given. Before that averaging, Fe has 4 S (2 at 2.23, 1 at 2.25 and 1 at 2.27 Å)."]}}